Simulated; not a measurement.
{"formula": "Li3Ag5F8", "space_group": "R-3m", "property": "refractive index and optical absorption", "method": {"name": "r²SCAN by independent particles, moved to HSE06's gap, without excitons, local fields, phonons or spin–orbit coupling", "program": "dft"}, "notes": ["Optical spectrum by independent particles, in the DFT code with r²SCAN, without excitons, local fields, phonons or spin–orbit coupling. Every transition is moved up by 1.27 eV, which makes the least direct gap 1.39 eV, as in HSE06. That is also its band gap.", "The remaining notes are on the crystal's structure and ground state.", "r²SCAN puts Cu's and Ag's filled d levels too high, so such a compound's gap is typically 1 to 2 eV too narrow, and can close."], "caution": "Some of these results are doubtful; see the notes after them.", "structure": {"cell": {"a": 6.324, "c": 17.01}, "sites": [["Li", "9d", 0.5, 0, 0.5], ["Ag", "3a", 0, 0, 0], ["Ag", "3b", 0, 0, 0.5], ["Ag", "9e", 0.5, 0, 0], ["F", "6c", 0, 0, 0.2414], ["F", "18h", 0.1459, 0.8541, 0.1025]], "relaxed_in": "r²SCAN", "starting_structure": "a calculated one from the Alexandria database"}, "values": {"refractive_index_at_589_nm": null, "onset_of_direct_absorption_at_1_per_μm_eV": null}, "ground_state": {"method": "r²SCAN", "program": "dft", "energy_above_hull_meV_per_atom": 71, "magnetic_order": "none"}, "notes_on_the_results": {"notes": ["The unshifted direct gap is under 0.15 eV. The dipoles grow as one over that gap, and a shift doesn't shrink them, so the absorption near the edge can be far too high. So none of the figures in these notes is given as a value.", "The transition across r²SCAN's least direct gap, at Γ, is forbidden or nearly so: its Kane energy 2|p|²/m is under 0.01 eV. No transition at that point up to 3.0 eV higher has a mean Kane energy of 1 eV.", "Averaged over polarisations, absorption reaches 1 per μm (10⁴ cm⁻¹) at 2.33 eV, which is 0.94 eV above the band gap of 1.39 eV, and 10 per μm at 4.66 eV. At 589 nm (2.10 eV) it is 0.72 per μm. Direct absorption that is under 1 per μm, but can still matter in a thick piece, begins at the least direct gap of 1.39 eV.", "Some polarisation reaches 1 per μm at 2.20 eV, and at 2.92 eV all of them do, a spread of 0.72 eV. By axis, it is first reached at 2.20 eV across c and 2.92 eV along c.", "Up to 8 eV, the mean ε₂, smoothed by 0.1 eV, has peaks of 0.75 at 3.9 eV and 2.3 at 7.0 eV.", "With the ions held, the mean permittivity is 3.26 in the static limit, for a long-wave index of 1.81 and a birefringence of 0.014. At 589 nm the mean refractive index is 1.87 (1.88 across c and 1.85 along c), with a birefringence of 0.029. That photon's energy lies above the direct gap, so the index there is the real part of a complex one, and can change fast with the wavelength. The mean index rises by 0.0599 from 656 to 486 nm, for an Abbe number of 14.6, which doesn't count, since the crystal absorbs at or near those wavelengths.", "Sunlight (AM1.5G) offers 33.2 mA/cm² above the band gap of 1.39 eV, of which a film 500 nm thick on a mirror, with no reflection at its front, absorbs 16.6. With only the radiative loss of a perfect absorber with that gap, the film's efficiency would be 16.5%.", "The shift exceeds the gap that it corrects, so the strength of the absorption near the edge is uncertain."], "on_the_method": {"known_error": "Our tests don't cover a spectrum that fails its checks."}}, "run_times": {"this_property": ["HSE06 single point with band energies (16 atoms, 108 k-points, bands at 2 k-points): 45 s on 16 vCPUs (Intel Xeon).", "r²SCAN single point with independent-particle optics (16 atoms, 196 k-points, 125 bands, k·p interpolation between the k-points): 71 s on 4 vCPUs (Intel Xeon).", "r²SCAN single point with independent-particle optics (16 atoms, 196 k-points, 1 k-point for the optics, 19 empty bands): 31 s on 4 vCPUs (Intel Xeon).", "Together these used 19 vCPU-minutes."]}}